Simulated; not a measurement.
{"formula": "C8H4F3N", "space_group": "P2_1/c", "property": "point defect", "of": {"defect": "H vacancy", "site": ["H", "4e", 0.0982, 0.1528, 0.894]}, "method": {"name": "r²SCAN+rVV10 supercell at one k-point, searched from several starting structures in PBEsol, corrected for its size, and set against HSE06's band edges", "program": "VASP 6.6.1, with our DFT code for the band edges and the permittivity, and pydefect 0.10.1 for the correction"}, "notes": ["The remaining notes are on the crystal's structure and ground state.", "In a crystal of molecules, the gap in r²SCAN+rVV10 was typically 35 to 45% narrower than by G₀W₀ in our tests."], "caution": "Some of these results are doubtful; see the notes after them.", "structure": {"cell": {"a": 7.926, "b": 5.893, "c": 15.403, "beta": 109.05}, "sites": [["C", "4e", 0.1589, 0.2392, 0.071], ["C", "4e", 0.1654, 0.1869, 0.4162], ["C", "4e", 0.2034, 0.1166, 0.5075], ["C", "4e", 0.2115, 0.0487, 0.3549], ["C", "4e", 0.2838, 0.5937, 0.037], ["C", "4e", 0.2931, 0.6593, 0.8847], ["C", "4e", 0.3274, 0.7315, 0.9747], ["C", "4e", 0.3415, 0.6936, 0.317], ["H", "4e", 0.0982, 0.1528, 0.894], ["H", "4e", 0.1837, 0.1012, 0.2842], ["H", "4e", 0.3106, 0.6482, 0.1074], ["H", "4e", 0.3877, 0.6049, 0.4966], ["N", "4e", 0.1241, 0.1209, 0.1226], ["F", "4e", 0.1957, 0.6113, 0.2517], ["F", "4e", 0.4359, 0.6915, 0.7728], ["F", "4e", 0.4404, 0.5131, 0.3572]], "relaxed_in": "r²SCAN+rVV10", "starting_structure": "a measured one from the Crystallography Open Database"}, "values": {"host_band_gap_eV": 4.77, "stable_charges": [1, 0, -1], "transition_levels": [{"charges": "+1/0", "above_valence_band_eV": 2.36, "below_conduction_band_eV": 2.41}, {"charges": "0/-1", "above_valence_band_eV": 4.42, "below_conduction_band_eV": 0.35}], "formation_energy_with_fermi_level_at_valence_band_top_eV": {"+1": -0.79, "0": 1.57, "-1": 5.99}, "formation_energy_with_fermi_level_in_mid_gap_eV": 1.57, "growth_for_these_energies": {"chemical_potentials_from_elements_at_0_K_eV": {"H": -0.89}, "in_equilibrium_with": ["the phases into which the crystal would decompose, in its place", "elemental C", "solid CF₄ from the Materials Project", "solid NH₄(HF)₃F from the Materials Project"]}, "unpaired_electrons": {"+1": 0, "0": 1, "-1": 0}, "capture_of_a_carrier": {"charge_before": 1, "captures": "electron", "zero_phonon_line_eV": 2.41, "relaxation_energy_eV": 0.3, "mean_phonon_energy_meV": 171, "huang_rhys_factor": null, "classical_barrier_to_nonradiative_capture_eV": 3.65, "emission_peak_if_radiative_eV": 2.11, "emission_width_at_300_K_eV": 0.54}}, "ground_state": {"method": "r²SCAN+rVV10", "program": "our DFT code", "energy_above_hull_meV_per_atom": 314, "magnetic_order": "none"}, "notes_on_the_results": {"notes": ["Charges from +3 to −1 were calculated, in a supercell of 128 atoms whose images lie 9.9 Å apart. There, at one mean-value k-point, away from Γ, VASP relaxed eleven defect structures with PBEsol, and then, with r²SCAN+rVV10, the best at each charge that the defect held. A relaxation stops, often at its first step in the second functional, once it is predicted to gain under 4 meV more in the first or 8 meV in the second, and that gain is counted. One that runs out of steps may have up to 50 meV left. The size correction (after Kumagai and Oba) uses a static permittivity of 2.7 to 3.2 by axis. Of three sites it is on the one that is lowest at a charge of +1, by 3.16 and 3.27 eV in PBEsol. Its other charges were started only there, and on another site its levels may differ. Of the four sites that H has, only three were calculated.", "Aligned by the mean electrostatic potential, HSE06's valence-band top lies 0.36 eV below r²SCAN+rVV10's, and its conduction-band bottom 0.41 eV above r²SCAN+rVV10's, whose gap is 4.00 eV with the supercell's settings. Unless it is said below, a deep level stays put while those edges move, so its depth changes by that edge's shift.", "At a charge of +1, one N atom nearby moves 1.9 Å, into the empty site, and then has 2 C at 1.17 to 1.38 Å. At a charge of 0, with one unpaired electron and 61% of the atoms' spin on six C, one N atom nearby moves 1.9 Å, into the empty site, and then has 2 C at 1.19 to 1.35 Å. At a charge of −1, its nearest C (at first 1.08 Å away) moves by under 0.05 Å on average.", "By these energies the crystal can't form from F₂, H₂ and N₂ at 1000 K and 1 bar (−1.09 eV for F, −0.71 eV for H and −1.03 eV for N), so, of the growths that its competing phases allow, the one that needs the least of those gases is taken, whether or not it is the best. These energies put the crystal 313 meV per atom above its competing phases of other formulas, so it is taken as level with them, which narrows the chemical potentials' range or fixes them.", "At a charge of +1 the defect can capture an electron from the conduction-band bottom, which frees 2.41 eV. The atoms then move, by 2.0 amu^½ Å in mass-weighted distance, and give 0.30 eV to phonons, so the emission peaks at 2.11 eV. Of that relaxation, 0.10 eV is the correction for the cell's size, mostly for the ions' polarisation beyond it. The motion and its forces are only those within the cell. By the forces that set off that motion, the phonons' mean energy is 171 meV, and so the Huang–Rhys factor is 1.8. That makes the band 0.54 eV wide at half its height in the cold, and 0.54 eV at 300 K. The two states' parabolas cross 3.6 eV up, which is the classical barrier to capture without light. Any error in HSE06's gap passes into these energies. Stiff modes rule the phonons' mean energy, and far softer ones the atoms' motion, so that Huang–Rhys factor can't be trusted. The electron is taken from its band's edge, though by this method it first traps itself in this crystal, by 0.37 eV, which would lower the zero-phonon line by as much. In our tests in GaN, this method's emission peaks were 0.15 to 0.9 eV too low.", "With the Fermi level less than 0.79 eV above the valence-band top its energy is below zero, so it would form until it had pushed the Fermi level back. No growth is in equilibrium with so unstable a crystal. Its own atoms' chemical potentials are on average 0.31 eV higher than those that are used, and one element's may be many times that, which would shift the formation energies, but not the levels.", "The level (0/−1) lies inside r²SCAN's own conduction band, and would leave the gap if it moved with that edge to HSE06's. By this method, the last electron at a charge of −1 is bound hardly more deeply, if at all, than one that traps itself in the perfect crystal, which gains 0.37 eV with its self-interaction avoided. So it may belong or pass to the host, and that charge may not be stable. Only the nearest neighbours are listed, so longer bonds may be left out. HSE06 often makes so wide a gap too narrow, by a few tenths of an eV or, in the widest, by over 2 eV, so levels may lie further from one edge or both than is given, and one just inside the true gap may be missed. The edges' error also passes into the formation energies of charged states, and of those with a shallow or localised carrier.", "The remaining notes are on the crystal's structure and ground state.", "Its volume ends 7% smaller than in the measured structure from which it began. The calculation leaves out thermal and zero-point expansion."], "on_the_method": {"known_error": "This sort of defect wasn't checked systematically, but donors' levels deeper than 0.1 eV were 0.4 eV from measured ones on average, and anion vacancies' 0.6 eV; formation energies were 0.5 eV off for Schottky and Frenkel pairs, nearly all in halides, and a like calculation of neutral oxygen vacancies was 0.8 eV off."}}, "run_times": {"this_property": ["Our DFT code, r²SCAN single point, 2 runs (64 atoms): 9 s (18 k-points) and 19 s (60 k-points) on 16 vCPUs (AMD EPYC).", "Our DFT code, r²SCAN single point with band energies, 4 runs (64 atoms): from 13 s (32 k-points, bands at 4 k-points) to 37 s (18 k-points, bands at 89 k-points) on 16 vCPUs (AMD EPYC), summing to 1.7 min.", "Our DFT code, HSE06 single point with band energies (64 atoms, 8 k-points, bands at 2 k-points): 3.9 min on 16 vCPUs (AMD EPYC).", "Our DFT code, r²SCAN DFPT Γ-point phonons, permittivity and Born charges with their ground state (64 atoms, 18 k-points, further k-points of its own for the field's response): 2.9 min on 16 vCPUs (AMD EPYC).", "pydefect, finite-size charge corrections, 11 runs: 2 to 4 s each on 4 vCPUs, summing to 28 s.", "Its runs, timed or not, include those on the perfect crystal, and any on an element, but not those behind its hull of competing phases."]}}